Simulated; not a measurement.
{"property": "formation energy and charge levels of a defect in a 2D semiconductor or insulator", "host": "monolayer MoTe₂ (2H)", "formula": "MoTe2", "defect": "the atoms of OH on a site of Te", "symbol": "OH_Te", "series": ["Groups on a site of Te, in monolayer MoTe₂, with what is put in changing", "Monolayers with OH on the site of an anion, with the host changing"], "method": "Plane-wave PAW DFT in our DFT code, on a free-standing monolayer that repeats only in its plane, with no symmetry and no vibrations. r²SCAN+rVV10 made 103 rough relaxations in a cell of 36 sites at one k-point, from different sites, remade bonds, random moves and net spins, and from the lowest neutral shapes among 120 relaxations in the learned potential PET-MAD and in another. r²SCAN+rVV10 relaxed the lowest few at each charge in the main cell of 108 sites at Γ, and HSE06, which has no dispersion here, relaxed the lowest few of those, and each charge's shape at the next. r²SCAN+rVV10 also tried HSE06's lowest. rev-vdW-DF2 relaxed only r²SCAN+rVV10's lowest, or failing that HSE06's. Each of these three functionals has its own lattice, which is held. Forces were brought under 0.025 eV/Å. The charges from −2 to +2 were tried. The screened hybrid is a single point on HSE06's structure. It is r²SCAN with a share of exact exchange that follows the sheet's calculated screening, from 5% at short range to 100% at long range. Spin–orbit coupling is only in the values that name it, which are single points with any moment along the normal. Each listed charge's lowest state in the main cell was tested by our DFT code's search for lower electronic states. A charged cell is corrected to a lone defect by our own form of the dielectric-slab correction (after Komsa and others, Phys. Rev. X 4, 031044), with r²SCAN+rVV10's static polarisabilities and the far atoms' potentials. The large cell has 243 sites.", "lab_check_and_known_error": "This kind missed its lab check for levels, sites and ionisation energies, and passed it for the type of doping. The levels were measured by tunnelling in Mo and W dichalcogenides on substrates, while these sheets are free, and are themselves uncertain by 0.1 to 0.35 eV. With spin–orbit shifts added, HSE06's one-electron levels missed 21 measured depths by 0.30 eV on average (14% of the gap, against a mark of 10%), mostly by being shallower, and ordered 87% of clearly different pairs rightly. Its charge transition levels missed 12 by 0.29 eV (15%), the screened hybrid's by 0.27 (14%), and both ordered only 55% rightly. HSE06 had the measured type of doping in 24 of 26 cases, and the site, shape or spin in 10 of 14, some of them measured on thicker crystals, and two hosts' ionisation energies missed by 3% on average. Before doubtful measurements were set aside those were 25 of 29, 10 of 15 and, for three hosts, 6%. No formation energy was checked against a measurement. In r²SCAN+rVV10, and mostly in Mo and W dichalcogenides, a cell about twice as large moved formation energies and levels by 0.02 eV on average (under 1% of the mean energy or gap), though a shallow carrier's can move by 0.2. In that functional VASP repeated 49 formation energies to 0.02 eV on average (0.7% of their mean size), and 99 levels to under 0.01 eV (0.3% of the gap). In 59 cases from across this kind, a search with three times the starts found an HSE06 state that was over 0.1 eV lower (4% of a typical gap) at 10 of 195 charges, by up to 0.85 eV, though at none in a Mo or W dichalcogenide.", "definitions": "A defect counts as named while its guests stay near their sites and no other atom leaves its own by most of a bond. Other defects of the same atoms, such as swaps, weren't searched in full. Charge transition levels are thermodynamic, between the lowest shapes and spins found at each charge, and include the weakly screened energy of charging a sheet in vacuum. Of the band gaps, only the screened hybrid's and G₀W₀'s have that energy too, so a level just beyond another method's edge (a negative depth) can be inside a free sheet's gap. The screened hybrid's depths can be a few tenths of an eV too large, as its gap is mostly wider than G₀W₀'s and lacks spin–orbit coupling. A substrate or a dielectric would narrow the gap, and make donors and acceptors shallower. A carrier spreads over the cell if its mean weight on the outer half of the atoms is over 60% of that on all. A charge that is only such a carrier isn't counted, and a method that doesn't hold a charge has no value for its levels. A defect that is positive at mid-gap acts as a donor, and one that is negative as an acceptor, while a neutral one may still be a deep trap. There two charges are given where a level lies within 0.1 eV, and a neutral defect's spread carrier counts as given up. The screening length is 2π times the in-plane polarisability. One-electron levels are Kohn–Sham eigenvalues above that method's valence band, aligned by the far atoms with no charge correction. They're among the ten bands on either side of the last filled one, less those that spread over the cell. Without spin or spin–orbit coupling each holds two electrons. HSE06's solid reservoirs have r²SCAN+rVV10's cells, which are scaled to its own minimum unless they hold layers, chains or molecules. In a limit that is rich in one of the host's elements, the monolayer sets the other's, and no further compound is considered. A method in which the monolayer is unstable against its elements has no such limits. Heights count from the bent sheet, and nearest atoms are in Å from the defect's middle, with z along the normal. Moments are Hirshfeld's. A small v is a vacancy.", "notes": ["In HSE06 and r²SCAN+rVV10 neutral OH_Te is metastable, since the same atoms are lower as another defect, which is described at the end. No barrier between them was calculated, and no other neutral value is of that form.", "OH_Te(0) has opposed moments in HSE06, which favours them, so it may be a broken-symmetry stand-in for the true spin state. Its largest moment is 0.9 μB there, and 0.7 in r²SCAN+rVV10.", "OH_Te(-1) has another spin within 0.05 eV in HSE06, so its spin is undecided.", "OH_Te(-1) has opposed moments in HSE06, which favours them, so it may be a broken-symmetry stand-in for the true spin state. Its largest moment is 1.0 μB there, and 0.9 in r²SCAN+rVV10.", "OH_Te(-2) is counted, in r²SCAN+rVV10 and the runs that start from it, with another shape. There: One O lies 0.50 Å inwards from a site of Te, with 1 H at 0.98 Å and 3 Mo at 2.17 Å. One H lies 0.47 Å outwards from a site of Te, with 1 O at 0.98 Å. Of the host's atoms, these have drawn together: Mo–Mo from 3.54 to 2.93 Å (×2) and Mo–Mo from 3.54 to 3.00 Å.", "OH_Te(-2) has opposed moments in HSE06, which favours them, so it may be a broken-symmetry stand-in for the true spin state. Its largest moment is 1.0 μB there, and 0.6 in r²SCAN+rVV10.", "At the charge +2, r²SCAN+rVV10 didn't hold a further hole at the defect."], "host_values": {"lattice_constants_Å": {"HSE06": [3.512], "r²SCAN+rVV10": [3.54], "rev-vdW-DF2": [3.538]}, "bonds_in_HSE06_Å": {"Mo–Te": [2.7]}, "band_gap_eV": {"HSE06": 1.57, "screened hybrid": 1.9, "r²SCAN+rVV10": 1.17, "rev-vdW-DF2": 1.11, "r²SCAN+rVV10 with spin–orbit coupling": 1.04, "G₀W₀ from r²SCAN, on HSE06's structure": 1.67}, "valence_band_from_the_vacuum_eV": {"HSE06": -5.22, "screened hybrid": -5.4, "r²SCAN+rVV10": -5.08, "rev-vdW-DF2": -5.08, "r²SCAN+rVV10 with spin–orbit coupling": -4.95}, "static_screening_length_in_r²SCAN+rVV10_Å": 67.6, "carriers_trapped_by_the_perfect_sheet": {"about": "In the same cells and methods, the sheet with no defect was searched for a pair of holes or of electrons that traps itself, from joined atoms and broken bonds, and in HSE06 for a single carrier, from a few distortions. A positive depth means that they are lower trapped than in the band, and a negative one that the state is metastable. No barrier to trapping was calculated, and none of this was checked against a measurement.", "states": [{"carriers": "an electron", "structure_in_HSE06": "No bond is made or broken. The largest moment is 0.78 μB, on Mo.", "transition": "(0/-1)", "below_the_conduction_band_eV": {"HSE06": -0.06, "screened hybrid": 0.02}}, {"carriers": "two electrons", "structure_in_HSE06": "No bond is made or broken. The largest moment is 0.80 μB, on Mo.", "transition": "(0/-2)", "below_the_conduction_band_eV": {"HSE06": -0.33, "screened hybrid": -0.24}}]}, "formation_energy_eV_per_formula_unit": {"HSE06": -1.0, "r²SCAN+rVV10": -0.66, "rev-vdW-DF2": -0.53}}, "formation_energy_when_neutral_eV": {"caution": "Some of these results are doubtful; see the notes after them.", "from O₂ gas, H₂ gas and solid Te (P3_121)": {"HSE06": -0.8, "r²SCAN+rVV10": -1.12, "rev-vdW-DF2": -1.07, "r²SCAN+rVV10 in the large cell": -1.11}, "on the two limits": "They are lower bounds, since a guest's own compounds with the host's elements may form first, which can raise them by several eV.", "Mo-rich, with O from O₂ gas and H from H₂ gas": {"HSE06": -1.3, "r²SCAN+rVV10": -1.45, "rev-vdW-DF2": -1.33}, "Te-rich, with O from O₂ gas and H from H₂ gas": {"HSE06": -0.8, "r²SCAN+rVV10": -1.12, "rev-vdW-DF2": -1.07}, "notes_on_the_results": {"caution": ["At the charge 0 the same atoms were 0.2 eV lower as another defect, in HSE06, which isn't counted."]}}, "states": [{"charge": 1, "method": "HSE06", "net_spin_μB": 0, "structure": "One O lies 0.78 Å inwards from a site of Te, with 1 H at 0.96 Å and 3 Mo at 2.18 Å. One H lies 0.18 Å outwards from a site of Te, with 1 O at 0.96 Å.", "Bader_charges_e": ["O -1.25", "H +0.62"], "one_electron_levels_in_the_gap_eV": {"HSE06": [], "r²SCAN+rVV10 with spin–orbit coupling": []}, "charge_correction_eV": 0.65, "nearest_atoms": ["O 0.00 0.00 0.94", "H 0.00 0.00 1.90", "Mo 0.00 -1.91 -0.12", "Mo -1.66 0.96 -0.12", "Mo 1.66 0.96 -0.12", "Te 0.00 0.00 -2.04", "Te 1.70 -2.96 1.72", "Te -1.70 -2.96 1.72", "Te 3.42 0.01 1.72", "Te 1.72 2.96 1.72", "Te -3.42 0.01 1.72", "Te -1.72 2.96 1.72", "Mo -3.48 -2.00 -0.06", "Mo 3.48 -2.00 -0.06", "Mo 0.00 4.02 -0.06"], "next_states_found": [{"higher_by_eV": {"HSE06": 0.23}, "net_spin_μB": 0, "structure": "One O lies 0.89 Å inwards from a site of Te, with 3 Mo at 2.04 and 2.06 (×2) Å. One H lies 0.15 Å from the sheet's middle plane, in a hollow, with 3 Mo at 1.94 Å. Of the host's atoms, these have drawn together: Mo–Mo from 3.51 to 3.15 Å."}]}, {"charge": 0, "method": "HSE06", "net_spin_μB": 1, "structure": "One O lies 0.72 Å inwards and 0.12 Å sideways from a site of Te, with 1 H at 0.96 Å and 3 Mo at 2.15 and 2.17 (×2) Å. One H lies 0.24 Å outwards and 0.15 Å sideways from a site of Te, with 1 O at 0.96 Å.", "largest_moments_μB": ["Mo 0.88", "Mo 0.68", "Mo -0.40", "Mo -0.12", "Mo -0.10", "Mo -0.10", "Mo 0.09"], "Bader_charges_e": ["O -1.25", "H +0.61"], "one_electron_levels_in_the_gap_eV": {"HSE06": ["0.49: up, filled, 72% on Mo, 26% on Te"], "r²SCAN+rVV10 with spin–orbit coupling": ["0.58: filled"]}, "nearest_atoms": ["O -0.01 0.01 0.99", "H 0.01 -0.01 1.95", "Mo -1.61 0.91 -0.13", "Mo -0.06 -1.86 -0.13", "Mo 1.57 0.99 -0.13", "Te -0.03 0.02 -2.10", "Te 3.33 0.07 1.72", "Te 1.61 -2.91 1.72", "Te 1.59 3.01 1.71", "Te -1.80 -2.89 1.71", "Te -1.87 3.00 1.66", "Te -3.53 0.10 1.67", "Mo 3.39 -1.95 -0.07"], "next_states_found": [{"higher_by_eV": {"HSE06": 0.04}, "net_spin_μB": 1, "structure": "One O lies 0.83 Å inwards and 0.05 Å sideways from a site of Te, with 1 H at 0.96 Å and 3 Mo at 2.19 and 2.22 (×2) Å. One H lies 0.13 Å outwards and 0.05 Å sideways from a site of Te, with 1 O at 0.96 Å. Its moments are opposed (a broken-symmetry state), so this isn't a true gap between multiplets."}, {"higher_by_eV": {"HSE06": 0.12}, "net_spin_μB": 1, "structure": "One O lies 0.87 Å inwards and 0.18 Å sideways from a site of Te, with 3 Mo at 2.03 and 2.05 (×2) Å. One H lies 0.15 Å from the sheet's middle plane, bridging two atoms, with 2 Mo at 1.84 Å. Of the host's atoms, these have drawn together: Mo–Mo from 3.51 to 3.08 Å and Mo–Mo from 3.51 to 3.14 Å (×2)."}]}, {"charge": -1, "method": "HSE06", "net_spin_μB": 2, "structure": "One O lies 0.84 Å inwards and 0.26 Å sideways from a site of Te, with 3 Mo at 2.02 and 2.04 (×2) Å. One H lies 0.15 Å from the sheet's middle plane, bridging two atoms, with 2 Mo at 1.81 and 1.85 Å. Of the host's atoms, these have drawn together: Mo–Mo from 3.51 to 3.02 Å, Mo–Mo from 3.51 to 3.05 Å and Mo–Mo from 3.51 to 3.15 Å.", "largest_moments_μB": ["Mo 0.96", "Mo 0.92", "Mo 0.74", "Mo -0.56", "Mo -0.13", "Mo -0.12", "Mo 0.10"], "Bader_charges_e": ["O -1.10", "H -0.31"], "one_electron_levels_in_the_gap_eV": {"HSE06": ["0.07: up, filled, 68% on Mo, 27% on Te", "0.46: up, filled, 71% on Mo, 26% on Te", "0.18: down, filled, 68% on Mo, 31% on Te"], "r²SCAN+rVV10 with spin–orbit coupling": ["0.14: filled", "0.23: filled", "0.58: filled"]}, "charge_correction_eV": 0.64, "nearest_atoms": ["O -0.01 -0.99 0.83", "H 0.01 0.99 -0.25", "Mo -1.50 0.00 -0.16", "Mo 1.52 -0.06 -0.16", "Mo 0.05 -2.74 -0.19", "Mo 0.10 3.53 -0.07", "Te -1.62 2.24 -1.81", "Te 1.87 2.23 -1.75", "Te -1.56 2.15 1.64", "Te 0.04 -0.92 -2.23", "Te 1.81 2.14 1.59", "Te -1.61 -3.77 1.69", "Te 3.48 -0.75 1.66", "Te 1.77 -3.74 1.68", "Te -3.28 -0.79 1.72", "Mo -3.40 -2.80 -0.09", "Mo -3.41 3.26 -0.04", "Mo 3.58 -2.81 -0.08", "Te -3.41 -0.78 -1.89"], "next_states_found": [{"higher_by_eV": {"HSE06": 0.02}, "net_spin_μB": 0, "structure": "One O lies 0.84 Å inwards and 0.26 Å sideways from a site of Te, with 3 Mo at 2.02 and 2.04 (×2) Å. One H lies 0.15 Å from the sheet's middle plane, bridging two atoms, with 2 Mo at 1.81 and 1.84 Å. Of the host's atoms, these have drawn together: Mo–Mo from 3.51 to 3.02 Å, Mo–Mo from 3.51 to 3.05 Å and Mo–Mo from 3.51 to 3.15 Å. Its moments are opposed (a broken-symmetry state), so this isn't a true gap between multiplets."}, {"higher_by_eV": {"HSE06": 0.16}, "net_spin_μB": 2, "structure": "One O lies 0.86 Å inwards and 0.05 Å sideways from a site of Te, with 1 H at 0.96 Å and 3 Mo at 2.23 (×2) and 2.25 Å. One H lies 0.10 Å outwards and 0.05 Å sideways from a site of Te, with 1 O at 0.96 Å. Its moments are opposed (a broken-symmetry state), so this isn't a true gap between multiplets."}]}, {"charge": -2, "method": "HSE06", "net_spin_μB": 1, "structure": "One O lies 0.80 Å inwards and 0.29 Å sideways from a site of Te, with 3 Mo at 2.02 and 2.04 (×2) Å. One H lies 0.15 Å from the sheet's middle plane, bridging two atoms, with 2 Mo at 1.81 Å. Of the host's atoms, these have drawn together: Mo–Mo from 3.51 to 2.96 Å and Mo–Mo from 3.51 to 3.06 Å (×2).", "largest_moments_μB": ["Mo 1.00", "Mo 0.90", "Mo -0.80", "Mo -0.78", "Mo 0.77", "Mo -0.57", "Mo 0.56"], "Bader_charges_e": ["O -1.10", "H -0.32"], "one_electron_levels_in_the_gap_eV": {"HSE06": ["0.08: up, filled, 70% on Mo, 26% on Te", "0.18: up, filled, 67% on Mo, 31% on Te", "0.50: up, filled, 71% on Mo, 26% on Te", "0.17: down, filled, 68% on Mo, 31% on Te", "0.49: down, filled, 72% on Mo, 25% on Te"], "r²SCAN+rVV10 with spin–orbit coupling": ["0.04: filled", "0.16: filled", "0.44: filled", "0.54: filled", "0.73: filled"]}, "charge_correction_eV": 2.58, "nearest_atoms": ["O 0.00 -1.00 0.86", "H 0.00 1.00 -0.26", "Mo 1.48 -0.04 -0.18", "Mo -1.48 -0.04 -0.18", "Mo 0.00 -2.72 -0.20", "Mo 0.01 3.58 -0.07", "Te -1.76 2.27 -1.76", "Te 1.77 2.27 -1.76", "Te -1.70 2.17 1.58", "Te 1.70 2.17 1.58", "Te 0.00 -0.91 -2.27", "Te -1.70 -3.71 1.68", "Te 1.70 -3.71 1.68", "Te 3.40 -0.72 1.66", "Te -3.40 -0.72 1.66", "Mo -3.49 -2.78 -0.09", "Mo 3.50 -2.78 -0.09"], "next_states_found": [{"higher_by_eV": {"HSE06": 0.03}, "net_spin_μB": 1, "structure": "One O lies 0.57 Å inwards from a site of Te, with 1 H at 0.97 Å and 3 Mo at 2.16 Å. One H lies 0.40 Å outwards from a site of Te, with 1 O at 0.97 Å. Of the host's atoms, these have drawn together: Mo–Mo from 3.51 to 2.98 Å, Mo–Mo from 3.51 to 2.99 Å and Mo–Mo from 3.51 to 3.03 Å. Its moments are opposed (a broken-symmetry state), so this isn't a true gap between multiplets."}, {"higher_by_eV": {"HSE06": 0.15}, "net_spin_μB": 3, "structure": "One O lies 0.63 Å inwards from a site of Te, with 1 H at 0.96 Å and 3 Mo at 2.15 Å. One H lies 0.33 Å outwards from a site of Te, with 1 O at 0.96 Å. Of the host's atoms, these have drawn together: Mo–Mo from 3.51 to 3.07 Å (×3). Its moments are opposed (a broken-symmetry state), so this isn't a true gap between multiplets."}]}], "lowest_neutral_shapes_of_the_search": [{"method": "r²SCAN+rVV10, roughly, in the small cell", "above_the_lowest_eV": 0.0, "net_spin_μB": 1, "structure": "One O lies 0.68 Å inwards and 0.13 Å sideways from a site of Te, with 1 H at 0.97 Å and 3 Mo at 2.19 (×2) and 2.20 Å. One H lies 0.29 Å outwards and 0.16 Å sideways from a site of Te, with 1 O at 0.97 Å."}, {"method": "r²SCAN+rVV10, roughly, in the small cell", "above_the_lowest_eV": 0.04, "net_spin_μB": 1, "structure": "One O lies 0.84 Å inwards and 0.16 Å sideways from a site of Te, with 3 Mo at 2.04 and 2.07 (×2) Å. One H lies 0.13 Å from the sheet's middle plane, bridging two atoms, with 2 Mo at 1.83 and 1.86 Å. Of the host's atoms, these have drawn together: Mo–Mo from 3.54 to 3.09 Å, Mo–Mo from 3.54 to 3.15 Å and Mo–Mo from 3.54 to 3.16 Å."}, {"method": "r²SCAN+rVV10, roughly, in the small cell", "above_the_lowest_eV": 0.07, "net_spin_μB": 1, "structure": "One O lies 0.84 Å inwards and 0.16 Å sideways from a site of Te, with 3 Mo at 2.04 and 2.07 (×2) Å. One H lies 0.12 Å from the sheet's middle plane, in a hollow, with 3 Mo at 1.92, 1.96 and 2.00 Å. Of the host's atoms, these have drawn together: Mo–Mo from 3.54 to 3.09 Å and Mo–Mo from 3.54 to 3.12 Å."}, {"method": "r²SCAN+rVV10, roughly, in the small cell", "above_the_lowest_eV": 0.58, "net_spin_μB": 1, "structure": "One O lies 0.94 Å inwards and 0.25 Å sideways from a site of Te, with 3 Mo at 2.02 (×2) and 2.07 Å. One H lies 0.01 Å beyond the sheet's outer plane of atoms, leaning from its nearest atom, with 1 Mo at 1.68 Å. Of the host's atoms, these have drawn together: Mo–Mo from 3.54 to 3.18 Å (×2)."}], "the_same_neutral_atoms_as_another_defect": {"lower_by_eV": {"HSE06": 0.2, "r²SCAN+rVV10": 0.26}, "method": "HSE06", "net_spin_μB": 1, "structure": "One O lies 0.86 Å inwards and 0.17 Å sideways from a site of Te, with 3 Mo at 2.02 and 2.04 (×2) Å. One H lies in the sheet's middle plane, bridging two atoms, with 2 Mo at 1.85 Å. Of the host's atoms, these have drawn together: Mo–Mo from 3.51 to 3.04 Å (×2) and Mo–Mo from 3.51 to 3.15 Å."}, "run_times": ["r²SCAN+rVV10 single point in our DFT code (36 atoms): 14 s on 4 vCPUs (AMD EPYC).", "r²SCAN+rVV10 rough relaxations of the search, up to eight in turn, in our DFT code, 19 runs (37 atoms): 31 to 3,511 s each on 4 vCPUs (AMD EPYC, Intel Xeon).", "relaxations with a learned potential, and not DFT (37 atoms): 10 s on one shared H100.", "relaxations with the learned potential PET-MAD, and not DFT (37 atoms): 76 s on 16 vCPUs (Intel Xeon).", "r²SCAN+rVV10 single point in our DFT code, 6 runs (108 to 109 atoms): 46 to 302 s each on 16 vCPUs (AMD EPYC, Intel Xeon).", "r²SCAN+rVV10 relaxation in our DFT code, 17 runs (109 atoms): 108 to 894 s each on 16 vCPUs (AMD EPYC, Intel Xeon).", "HSE06 single point in our DFT code (108 atoms): 408 s on 16 vCPUs (AMD EPYC).", "HSE06 relaxation in our DFT code, 12 runs (109 atoms): 18 to 92 s each on one H200.", "HSE06 relaxation in our DFT code, 8 runs (109 atoms): 18 to 104 s each on one H100.", "HSE06 relaxation in our DFT code (109 atoms): 6,071 s on 16 vCPUs (Intel Xeon).", "r²SCAN+rVV10 search for a lower electronic state in our DFT code, 7 runs (109 atoms): 570 to 1,373 s each on 16 vCPUs (AMD EPYC, AMD EPYC 9755, Intel Xeon).", "HSE06 search for a lower electronic state in our DFT code, 3 runs (109 atoms): 73 to 80 s each on one H200.", "HSE06 search for a lower electronic state in our DFT code, 3 runs (109 atoms): 101 to 107 s each on one H100.", "r²SCAN+rVV10 search for a lower electronic state in our DFT code, in which at least one calculation stopped for want of memory (109 atoms): 264 s on 16 vCPUs (AMD EPYC).", "r²SCAN+rVV10 search for a lower electronic state in our DFT code (109 atoms): 30 s on one H200.", "screened hybrid single point in our DFT code (108 atoms): 43 s on one H200.", "screened hybrid single point with a search for a lower electronic state in our DFT code (109 atoms): 67 s on one H200.", "rev-vdW-DF2 single point in our DFT code (108 atoms): 52 s on 16 vCPUs (AMD EPYC).", "rev-vdW-DF2 relaxation with a search for a lower electronic state in our DFT code, 4 runs (109 atoms): 149 to 1,114 s each on 16 vCPUs (AMD EPYC, Intel Xeon).", "r²SCAN+rVV10 spin–orbit single point in our DFT code (108 atoms): 17 s on one H100.", "r²SCAN+rVV10 spin–orbit single point with a search for a lower electronic state in our DFT code, 3 runs (109 atoms): 35 to 87 s each on one H100.", "r²SCAN+rVV10 single point in our DFT code (243 atoms): 19 s on one H200.", "r²SCAN+rVV10 relaxation in our DFT code (244 atoms): 28 s on one H100.", "screened hybrid single point with a search for a lower electronic state in our DFT code, 2 runs (109 atoms): 202 to 206 s each on one H100.", "r²SCAN+rVV10 relaxation in our DFT code, 2 runs (244 atoms): 50 to 59 s each on one H200.", "screened hybrid single point with a search for a lower electronic state in our DFT code (109 atoms): 7,384 s on 32 vCPUs (Intel Xeon).", "r²SCAN+rVV10 spin–orbit single point with a search for a lower electronic state in our DFT code, in which at least one calculation stopped for want of memory (109 atoms): 6,544 s on 32 vCPUs (Intel Xeon).", "r²SCAN+rVV10 spin–orbit single point with a search for a lower electronic state in our DFT code (109 atoms): 1,026 s on 60 vCPUs (Intel Xeon).", "r²SCAN+rVV10 relaxation in our DFT code, in which at least one calculation stopped for want of memory (244 atoms): 779 s on 32 vCPUs (Intel Xeon).", "r²SCAN+rVV10 relaxation in our DFT code (244 atoms): 629 s on 60 vCPUs (AMD EPYC)."]}